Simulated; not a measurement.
{"formula": "Ba2RhO4", "space_group": "I4_1/acd", "property": "magnetic ordering temperature, exchange couplings and magnons", "method": {"name": "r²SCAN linear response, with a classical Monte Carlo", "program": "The DFT code and UppASD 6.0.2"}, "notes": ["These values belong to the calculated collinear order, which may well not be the real one, and another order would have others.", "The spins are turned slightly, with all the electrons free to relax, and the energy is mapped on E = −Σ J e·e over pairs of unit vectors, so a positive J favours parallel spins.", "The Curie–Weiss temperature is much rougher than an ordering temperature, and can have the wrong sign where couplings compete.", "A coupling's neighbours are the number of such pairs that an atom of its first site has, on average.", "An element's sites are numbered as they come in the structure.", "The remaining notes are on the crystal's structure and ground state.", "Without a U, r²SCAN can turn an insulating oxide or halide with moments into a metal.", "r²SCAN can give a metal moments that are too large, or that the real one lacks, and can choose the wrong order."], "caution": "Some of these results are doubtful; see the notes after them.", "values": {"curie_temperature_K": 88, "mean_field_temperature_K": 279, "curie_weiss_temperature_K": 279, "model_keeps_the_order": true, "magnon_bandwidth_meV": 489, "mean_spins_with_what_they_induce_μB": {"Rh": 0.99}, "chief_couplings": [{"pair": "Rh–Rh", "distance_Å": 4.0, "neighbours": 4, "J_meV": 31.6}, {"pair": "Rh–Rh", "distance_Å": 5.66, "neighbours": 4, "J_meV": -15.8}, {"pair": "Rh–Rh", "distance_Å": 7.25, "neighbours": 8, "J_meV": 0.03}, {"pair": "Rh–Rh", "distance_Å": 8.0, "neighbours": 4, "J_meV": 1.0}, {"pair": "Rh–Rh", "distance_Å": 11.32, "neighbours": 4, "J_meV": 1.6}]}, "structure": {"origin_choice": 2, "cell": {"a": 5.66, "c": 26.705}, "sites": [["Ba", "16d", 0, 0.25, 0.0527], ["Rh", "8a", 0, 0.25, 0.375], ["O", "16d", 0, 0.25, 0.2983], ["O", "16f", 0.2351, 0.4851, 0.125]], "relaxed_in": "r²SCAN", "starting_structure": "a calculated one from the Alexandria database"}, "ground_state": {"method": "r²SCAN", "program": "dft", "energy_above_hull_meV_per_atom": 10, "magnetic_order": "ferromagnetic", "kind_of_order_is_decided_in_this_method": false}, "notes_on_the_results": {"notes": ["An oxide or a halide without a gap is often a false metal, whose couplings can be far from the real crystal's.", "In this calculation it is a metal. The moment on O2 (0.14 μB) counts as induced, and not as a spin. Induced moments are by Hirshfeld's partitioning.", "All of one atom's couplings add up to: Rh +72.2 meV. The model fades them out between 12 and 24 Å, and each sum is of the faded ones, though the chief couplings are given whole.", "In the model this order is stable against every small turn, so no spiral, canting or other order lies lower.", "In one direction its order has next to no stiffness, since its layers or chains are hardly coupled or since couplings cancel, and a lone layer or chain of such spins never quite orders. So the Monte Carlo's figure is only an estimate: the temperature at which the order spreads across the finite sample that was simulated, or across one of its layers. Whether and where the real crystal orders would depend on its anisotropy and on quantum fluctuations, which are left out. Couplings that oppose this order cancel 50% of those that favour it. The Monte Carlo's figure is sensitive to errors in that share.", "The magnons are from linear spin-wave theory without anisotropy, and the stiffness D of ħω = Dq² is 154 meV Å², the geometric mean of three principal values that run from 10 to 610. That is an exchange stiffness A of 0.57 pJ/m. But the long waves depend too much on distant couplings for that to be given as a value. The higher magnons would be broadened by the electrons' spin flips. The model holds these small moments at a fixed size, so its magnons may be far off.", "The response is on a k-mesh of 243 points, with a smearing of 0.1 eV.", "Moments this small change their size as they turn, which the model leaves out, so the temperatures may be wrong by a factor of two or more.", "A metal's distant couplings converge slowly. In our test on 142 metals of up to 16 atoms, by the force theorem, a k-mesh 1.5 times as fine, with the couplings faded out by 36 Å, changed the mean-field temperature by a median 1%. It changed those stiffnesses and magnon speeds that we would give as values by a median 3%, and one in ten by over 14%, and it reversed the order's stability against small turns in 9 of the metals.", "The remaining notes are on the crystal's structure and ground state.", "The magnetic order is undecided, since the lowest states are too close to rank with confidence.", "The Rh ions lie on a symmetry axis and, by a rough count from the net moment, may have their d level partly filled. Uniform strains that split it led to no clearly lower state, but no run started from a Jahn–Teller distortion that alternates from ion to ion. So r²SCAN could have missed a gap that needs such a distortion, or an order of the orbitals or charges.", "The ground state leaves out spin–orbit coupling, which is strong on Rh, and can change or remove the moments, and with them the order and any gap."]}, "run_times": {"this_property": ["r²SCAN single point (28 atoms, 49 k-points, spin-polarised, light settings): 39 s on 4 vCPUs (AMD EPYC).", "r²SCAN single point with exchange couplings (28 atoms, 243 k-points, spin-polarised): 4.9 min on 16 vCPUs (Intel Xeon).", "UppASD, classical Heisenberg Monte Carlo temperature scan with the model's ground state and spin waves (4 spins and 1,068 couplings per cell, supercells of some thousands of spins): 8.8 min on 2 vCPUs (AMD EPYC).", "Together these used 98 vCPU-minutes."]}}